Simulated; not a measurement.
{"what": "Decomposition of cyclo[C(CH2CH3)(SiH3)CHCHCHCH] in the gas", "formula": "SiC7H12", "abbreviations": {"EtCp": "ethylcyclopentadienyl, C7H9"}, "about": "The first step by which one uncharged molecule falls into two, in the gas, which competes with atomic layer deposition. Routes of several steps, chains of radicals, reactions between molecules and those on surfaces weren't searched, and any of them can be far faster. The molecule is a precursor, a co-reactant or a possible by-product of a cycle that deposits a conductor, and may never have been made. Formulas show which atoms are joined, and no multiple bonds.", "method": {"program": "The DFT code, in Gaussian basis sets, with all electrons and scalar relativity (X2C), but for the values that are marked as in plane waves.", "search": "The learned potential OrbMol-v2 searched each species' shapes, conformers and spins. It also ranked the breaking of every bond outside a ring, and the usual eliminations, in which an atom or group moves through a ring of up to six to another that then leaves. It sought the saddles of up to six with low products. DFT followed the loss of each ligand from a metal, and what the potential found likeliest of the rest. Retro-ene steps, those that break two bonds of a ring, and most within one alkyl group weren't searched.", "structures": "The lowest few forms of each low spin, and the saddles, were relaxed in PBE0-D3(BJ), which also gave the harmonic vibrations. That used x2c-TZVPPall on C and H, and the energies' basis on other atoms.", "energies": "Single points on those structures, each with a search for lower electronic states, in x2c-TZVPPall (quadruple zeta from K on) with added diffuse functions, and with no counterpoise correction. Open shells are unrestricted, and so is a singlet where that lowers it. Each species has the spin that is lowest in ωB97M-V, which is the main method, and a saddle has the molecule's. ωB97M(2) is a double hybrid, which can fail badly for a partly filled d shell.", "CCSD(T)": "On restricted Hartree–Fock orbitals, in x2c-TZVPPall, plus MP2's change on going to x2c-QZVPPall with added diffuse functions. Hf to Hg instead have cc-pwCVTZ-PP and cc-pwCVQZ-PP, with core potentials. The valence is correlated, with any shells just under it. It isn't extrapolated to a complete basis.", "plane_waves": "Four functionals that are used on metals' surfaces are shown for comparison, and enter no rate. They are PAW single points on the same structures and spins, with 10 Å or more between periodic images, and cutoffs centred on 510 or 570 eV. RPBE has no dispersion, and optB88-vdW is close kin to rev-vdW-DF2, so their agreement shows little.", "thermal_terms": "An ideal gas of rigid rotors with unscaled harmonic vibrations, in one conformer. The entropy of modes under about 100 cm⁻¹ is damped by Grimme's formula. All the methods share these terms, and the spin–orbit shift.", "charges_and_bond_orders": "Intrinsic charges come from the DFT code's own form of intrinsic atomic orbitals, and bond orders are Wiberg–Mayer indices in similar orbitals.", "rates": "A channel with a saddle has transition-state theory's rate, with no tunnelling. One without is a rough ceiling, as no path was calculated: the equilibrium constant, times the rate at which its products would rejoin at every collision of hard spheres 5 Å across. That ceiling and kT/h cap every channel. A barrier to rejoining, a change of spin or the need to line up can make the real rate lower by powers of ten. Each is then slowed to 100 Pa of N2 by Lindemann and Hinshelwood's formula, with strong collisions and harmonic states. They're forward rates alone, and an error of 10 kJ/mol changes one 8-fold at 300 °C. The shared entropies' error can be tenfold too, and isn't in the spread."}, "check_against_measurements": "On 36 measured main-group bond enthalpies (nearly all to H, halogens or alkyls, and none of them to Ga or In), ωB97M-V is off by a mean of 10 kJ/mol (3.1%), and passes the marks that were set beforehand. A check on 9 measured activation energies (of β-hydride elimination from alkyls of B, Al and Ga, and of the decay of SiH4, Si2H6 and GeH4) missed its marks, as only 5 gave a saddle in PBE0. With ωB97M-V added for such saddles, 9 of the same cases give one, and ωB97M-V is off by a mean of 10 kJ/mol (6.3%), and most on Si2H6, whose saddle lies under its products. Its changes between like molecules are 83% off, and too few are clear for a verdict. Against 5 measured rates of silanes' and aluminium alkyls' eliminations at high pressure, the rates were off by a mean factor of 18.1 in ωB97M-V, 19.8 in PBE0-D3(BJ) and 86.0 in r²SCAN-D4. As free-energy barriers, in ωB97M-V, 8 differences between them of over 0.2 eV (0.68 on average) were 29% off, and 100% had the right sign. So ωB97M-V missed our pass mark (tenfold, with differences under 50% off and 85% right in sign). No transition metal's rate was checked, nor the slowing at low pressure.", "searched": {"starts_of_the_molecule": 24, "channels_ranked_by_the_learned_potential": 13, "saddles_sought": 2, "saddles_that_it_found": 2}, "doubts": ["A molecule with a ring or a multiple bond often falls apart fastest by a shift of hydrogen, a retro-ene step or its ring's opening, which the total lacks."], "channels": [{"reaction": "cyclo[C(CH2CH3)(SiH3)CHCHCHCH] → cyclo[C(SiH3)CHCHCHCH] + C2H5", "how": "a covalent bond breaks", "products_less_the_molecule": {"enthalpy_at_298_K_kJ_per_mol": {"ωB97M-V": 297.0, "PBE0-D3(BJ)": 286.8, "r²SCAN-D4": 262.0, "ωB97M(2)": 305.5, "CCSD(T)": 298.7}, "agreement": "They agree on its sign, and span 43 kJ/mol, or 15% of ωB97M-V's.", "the_same_in_plane_waves": {"rev-vdW-DF2": 289.5, "r²SCAN+rVV10": 264.9, "optB88-vdW": 281.8, "RPBE": 235.9}, "PBE0-D3(BJ)_entropy_at_298_K_and_1_bar_J_per_mol_K": 213}, "ceiling_on_the_forward_rate_at_300_°C": {"log10_per_s_in_100_Pa_of_N2": {"ωB97M-V": -6.0, "PBE0-D3(BJ)": -5.1, "r²SCAN-D4": -2.8, "ωB97M(2)": -6.8, "CCSD(T)": -6.2}, "in_ωB97M-V": {"at_high_pressure": {"log10_per_s": -6.0, "Arrhenius_energy_kJ_per_mol": 296, "log10_of_the_prefactor_per_s": 21.0}, "log10_of_the_share_of_10_Pa_of_this_reactant_that_this_step_alone_would_split_at_equilibrium": -5.9}}}, {"reaction": "cyclo[C(CH2CH3)(SiH3)CHCHCHCH] → EtCp + SiH3", "how": "a covalent bond breaks", "products_less_the_molecule": {"enthalpy_at_298_K_kJ_per_mol": {"ωB97M-V": 282.2, "PBE0-D3(BJ)": 265.2, "r²SCAN-D4": 249.7, "ωB97M(2)": 287.7, "CCSD(T)": 281.9}, "agreement": "They agree on its sign, and span 38 kJ/mol, or 13% of ωB97M-V's.", "the_same_in_plane_waves": {"rev-vdW-DF2": 262.6, "r²SCAN+rVV10": 252.1, "optB88-vdW": 261.0, "RPBE": 220.5}, "PBE0-D3(BJ)_entropy_at_298_K_and_1_bar_J_per_mol_K": 178}, "ceiling_on_the_forward_rate_at_300_°C": {"log10_per_s_in_100_Pa_of_N2": {"ωB97M-V": -6.5, "PBE0-D3(BJ)": -5.0, "r²SCAN-D4": -3.6, "ωB97M(2)": -7.0, "CCSD(T)": -6.5}, "in_ωB97M-V": {"at_high_pressure": {"log10_per_s": -6.5, "Arrhenius_energy_kJ_per_mol": 280, "log10_of_the_prefactor_per_s": 19.0}, "log10_of_the_share_of_10_Pa_of_this_reactant_that_this_step_alone_would_split_at_equilibrium": -6.2}}}, {"reaction": "cyclo[C(CH2CH3)(SiH3)CHCHCHCH] → cyclo[C(CHCH3)CHCHCHCH] + SiH4", "how": "H moves from C to Si through a ring of 4 atoms, and the bond between that Si and C breaks", "products_less_the_molecule": {"enthalpy_at_298_K_kJ_per_mol": {"ωB97M-V": 103.4, "PBE0-D3(BJ)": 106.3, "r²SCAN-D4": 94.4, "ωB97M(2)": 102.2, "CCSD(T)": 96.2}, "agreement": "They agree on its sign, and span 12 kJ/mol, or 12% of ωB97M-V's.", "the_same_in_plane_waves": {"rev-vdW-DF2": 86.4, "r²SCAN+rVV10": 97.7, "optB88-vdW": 83.5, "RPBE": 52.3}, "PBE0-D3(BJ)_entropy_at_298_K_and_1_bar_J_per_mol_K": 152}, "saddle": {"notes": "It's the lowest of 16 tries with the learned potential, refined in PBE0-D3(BJ). It was followed downhill to both sides in PBE0-D3(BJ).", "over_the_molecule": {"enthalpy_at_298_K_kJ_per_mol": {"ωB97M-V": 282.5, "PBE0-D3(BJ)": 267.2, "r²SCAN-D4": 261.9, "ωB97M(2)": 286.6, "CCSD(T)": 289.3}, "agreement": "They agree on its sign, and span 27 kJ/mol, or 10% of ωB97M-V's.", "the_same_in_plane_waves": {"rev-vdW-DF2": 252.7, "r²SCAN+rVV10": 261.7, "optB88-vdW": 256.9, "RPBE": 253.8}, "PBE0-D3(BJ)_entropy_at_298_K_and_1_bar_J_per_mol_K": -2}, "in_PBE0-D3(BJ)": {"imaginary_wavenumber_cm⁻¹": 813, "breaking": [{"bond": "C–H", "length_Å": 1.359, "PBE0_order": 0.44}, {"bond": "Si–C", "length_Å": 2.498, "PBE0_order": 0.08}], "forming": [{"bond": "Si–H", "length_Å": 1.62, "PBE0_order": 0.38}], "atoms_Å": "C 0.000 0.000 0.000; H -0.318 -1.034 -0.121; H -0.590 0.439 0.808; H 1.053 0.023 0.280; C -0.282 0.810 -1.238; H 0.748 0.287 -1.952; H 0.139 1.815 -1.214; C -1.575 0.729 -1.855; Si 0.237 0.186 -3.487; H -0.954 -0.534 -3.981; H 1.440 -0.664 -3.791; H 0.554 1.563 -3.908; C -2.414 -0.419 -1.888; H -2.294 -1.316 -1.298; C -3.392 -0.191 -2.838; H -4.195 -0.869 -3.092; C -3.188 1.092 -3.411; H -3.814 1.554 -4.161; C -2.079 1.663 -2.818; H -1.670 2.644 -3.015"}}, "forward_rate_at_300_°C": {"log10_per_s_in_100_Pa_of_N2": {"ωB97M-V": -12.7, "PBE0-D3(BJ)": -11.3, "r²SCAN-D4": -10.8, "ωB97M(2)": -13.1, "CCSD(T)": -13.3}, "in_ωB97M-V": {"at_high_pressure": {"log10_per_s": -12.7, "Arrhenius_energy_kJ_per_mol": 288, "log10_of_the_prefactor_per_s": 13.5}, "log10_of_the_share_of_10_Pa_of_this_reactant_that_this_step_alone_would_split_at_equilibrium": 0.0}}}, {"reaction": "cyclo[C(CH2CH3)(SiH3)CHCHCHCH] → cyclo[CH(CH2CH3)CHCHCHCH] + SiH2", "how": "H and C join and leave the same Si", "products_less_the_molecule": {"enthalpy_at_298_K_kJ_per_mol": {"ωB97M-V": 240.3, "PBE0-D3(BJ)": 258.1, "r²SCAN-D4": 265.6, "ωB97M(2)": 246.4, "CCSD(T)": 240.3}, "agreement": "They agree on its sign, and span 25 kJ/mol, or 11% of ωB97M-V's.", "the_same_in_plane_waves": {"rev-vdW-DF2": 242.7, "r²SCAN+rVV10": 267.4, "optB88-vdW": 242.8, "RPBE": 213.7}, "PBE0-D3(BJ)_entropy_at_298_K_and_1_bar_J_per_mol_K": 167}, "saddle": {"notes": "It's the lowest of 24 tries with the learned potential, refined in PBE0-D3(BJ). It was followed downhill to both sides in PBE0-D3(BJ).", "over_the_molecule": {"enthalpy_at_298_K_kJ_per_mol": {"ωB97M-V": 290.6, "PBE0-D3(BJ)": 265.1, "r²SCAN-D4": 254.9, "ωB97M(2)": 290.0, "CCSD(T)": 278.4}, "agreement": "They agree on its sign, and span 36 kJ/mol, or 12% of ωB97M-V's.", "the_same_in_plane_waves": {"rev-vdW-DF2": 239.7, "r²SCAN+rVV10": 256.3, "optB88-vdW": 243.1, "RPBE": 239.9}, "PBE0-D3(BJ)_entropy_at_298_K_and_1_bar_J_per_mol_K": 13}, "in_PBE0-D3(BJ)": {"imaginary_wavenumber_cm⁻¹": 997, "breaking": [{"bond": "Si–H", "length_Å": 1.526, "PBE0_order": 0.69}, {"bond": "Si–C", "length_Å": 2.478, "PBE0_order": 0.48}], "forming": [{"bond": "C–H", "length_Å": 1.545, "PBE0_order": 0.26}], "atoms_Å": "C 0.000 0.000 0.000; H 0.801 0.393 -0.631; H -0.208 -1.022 -0.319; H 0.378 -0.042 1.022; C -1.243 0.868 -0.072; H -1.018 1.876 0.292; H -2.012 0.469 0.599; C -1.879 0.970 -1.443; Si -0.197 1.306 -3.231; H -1.241 1.332 -4.283; H 0.372 -0.070 -3.154; H -0.733 1.886 -1.925; C -2.245 -0.256 -2.190; H -1.669 -1.167 -2.174; C -3.472 -0.068 -2.752; H -4.005 -0.782 -3.363; C -3.923 1.258 -2.437; H -4.857 1.690 -2.770; C -2.995 1.882 -1.662; H -3.053 2.877 -1.245"}}, "forward_rate_at_300_°C": {"log10_per_s_in_100_Pa_of_N2": {"ωB97M-V": -12.8, "PBE0-D3(BJ)": -10.5, "r²SCAN-D4": -9.6, "ωB97M(2)": -12.8, "CCSD(T)": -11.7}, "in_ωB97M-V": {"at_high_pressure": {"log10_per_s": -12.8, "Arrhenius_energy_kJ_per_mol": 294, "log10_of_the_prefactor_per_s": 14.0}, "log10_of_the_share_of_10_Pa_of_this_reactant_that_this_step_alone_would_split_at_equilibrium": -4.6}}}], "these_channels_together": {"conditions": "10 Pa of the vapour in 100 Pa of N2. In ωB97M-V at 300 °C the fastest is cyclo[C(CH2CH3)(SiH3)CHCHCHCH] → cyclo[C(SiH3)CHCHCHCH] + C2H5, which has only a ceiling. It's for single molecules, with no oligomer counted.", "fastest_of_them_at_300_°C": {"ωB97M-V": "cyclo[C(CH2CH3)(SiH3)CHCHCHCH] → cyclo[C(SiH3)CHCHCHCH] + C2H5", "PBE0-D3(BJ)": "cyclo[C(CH2CH3)(SiH3)CHCHCHCH] → EtCp + SiH3", "r²SCAN-D4": "cyclo[C(CH2CH3)(SiH3)CHCHCHCH] → cyclo[C(SiH3)CHCHCHCH] + C2H5", "ωB97M(2)": "cyclo[C(CH2CH3)(SiH3)CHCHCHCH] → cyclo[C(SiH3)CHCHCHCH] + C2H5", "CCSD(T)": "cyclo[C(CH2CH3)(SiH3)CHCHCHCH] → cyclo[C(SiH3)CHCHCHCH] + C2H5"}, "log10_of_the_ceiling_on_the_forward_rate_per_s": {"100 °C": {"ωB97M-V": -20.0, "PBE0-D3(BJ)": -17.8, "r²SCAN-D4": -15.3, "ωB97M(2)": -20.9, "CCSD(T)": -20.1}, "200 °C": {"ωB97M-V": -11.5, "PBE0-D3(BJ)": -9.9, "r²SCAN-D4": -7.7, "ωB97M(2)": -12.3, "CCSD(T)": -11.6}, "300 °C": {"ωB97M-V": -5.9, "PBE0-D3(BJ)": -4.7, "r²SCAN-D4": -2.7, "ωB97M(2)": -6.6, "CCSD(T)": -6.0}, "400 °C": {"ωB97M-V": -1.9, "PBE0-D3(BJ)": -1.0, "r²SCAN-D4": 0.8, "ωB97M(2)": -2.5, "CCSD(T)": -2.0}}, "spread_across_methods_in_powers_of_ten": {"100 °C": 5.6, "200 °C": 4.6, "300 °C": 3.8, "400 °C": 3.3}, "°C_at_which_the_ceiling_on_the_forward_rate_reaches_0.01_per_s": {"ωB97M-V": 395, "PBE0-D3(BJ)": 370, "r²SCAN-D4": 320, "ωB97M(2)": 415, "CCSD(T)": 400}, "°C_at_which_cyclo[C(CH2CH3)(SiH3)CHCHCHCH] → cyclo[C(SiH3)CHCHCHCH] + C2H5_alone_would_split_1%_of_10_Pa_of_its_reactant_at_equilibrium": {"ωB97M-V": 535, "PBE0-D3(BJ)": 505, "r²SCAN-D4": 440, "ωB97M(2)": 555, "CCSD(T)": 540}}, "species": [{"species": "cyclo[C(CH2CH3)(SiH3)CHCHCHCH]", "spin_in_ωB97M-V": "singlet", "in_PBE0-D3(BJ)": {"bond_lengths_Å": {"C–H": [1.08, 1.09], "C–C": [1.35, 1.44, 1.48, 1.52, 1.53], "Si–C": [1.92], "Si–H": [1.48, 1.49]}, "dipole_moment_D": 0.6, "highest_filled_level_eV": -6.45, "orbital_gap_eV": 5.72, "zero_point_energy_kJ_per_mol": 432.8, "entropy_at_298_K_J_per_mol_K": 384, "atoms_Å": "C 0.000 0.000 0.000; H -0.572 -0.895 -0.251; H -0.703 0.831 0.073; H 0.452 -0.150 0.982; C 1.062 0.278 -1.052; H 1.772 -0.554 -1.090; H 1.641 1.162 -0.769; C 0.468 0.493 -2.443; Si 1.870 0.836 -3.704; H 1.301 1.046 -5.054; H 2.816 -0.313 -3.711; H 2.637 2.037 -3.271; C -0.254 -0.625 -3.093; H 0.105 -1.646 -3.103; C -1.373 -0.149 -3.688; H -2.066 -0.723 -4.288; C -1.481 1.264 -3.423; H -2.267 1.906 -3.795; C -0.427 1.652 -2.666; H -0.223 2.649 -2.299"}}, {"species": "EtCp", "spin_in_ωB97M-V": "doublet", "in_PBE0-D3(BJ)": {"bond_lengths_Å": {"C–H": [1.08, 1.09, 1.1], "C–C": [1.35, 1.39, 1.4, 1.46, 1.48, 1.52]}, "atoms_Å": "C 0.000 0.000 0.000; H -0.843 0.594 -0.357; H 0.036 -0.917 -0.590; H 0.913 0.562 -0.199; C -0.134 -0.306 1.480; H -0.119 0.625 2.061; H 0.746 -0.861 1.832; C -1.345 -1.070 1.862; C -1.663 -1.466 3.232; H -1.051 -1.243 4.094; C -2.834 -2.144 3.212; H -3.352 -2.575 4.056; C -3.292 -2.197 1.829; H -4.203 -2.675 1.494; C -2.373 -1.539 1.029; H -2.433 -1.409 -0.040"}}, {"species": "SiH3", "spin_in_ωB97M-V": "doublet", "in_PBE0-D3(BJ)": {"bond_lengths_Å": {"Si–H": [1.49]}, "atoms_Å": "Si 0.000 0.000 0.000; H 0.449 -0.590 1.287; H 0.640 -0.681 -1.155; H 0.249 1.464 -0.035"}}, {"species": "C2H5", "spin_in_ωB97M-V": "doublet", "in_PBE0-D3(BJ)": {"bond_lengths_Å": {"C–H": [1.08, 1.09, 1.1], "C–C": [1.48]}, "atoms_Å": "C 0.000 0.000 0.000; H -0.534 0.409 0.847; H -0.582 -0.301 -0.861; C 1.445 -0.302 0.085; H 1.968 0.394 0.744; H 1.925 -0.270 -0.895; H 1.629 -1.309 0.488"}}, {"species": "cyclo[C(SiH3)CHCHCHCH]", "spin_in_ωB97M-V": "doublet", "in_PBE0-D3(BJ)": {"bond_lengths_Å": {"Si–H": [1.49], "Si–C": [1.85], "C–C": [1.37, 1.42, 1.45, 1.47], "C–H": [1.08]}, "atoms_Å": "Si 0.000 0.000 0.000; H -0.422 1.402 -0.267; H -1.073 -0.922 -0.454; H 1.226 -0.250 -0.806; C 0.304 -0.284 1.799; C 1.258 0.390 2.658; H 1.935 1.172 2.339; C 1.169 -0.128 3.972; H 1.760 0.187 4.818; C 0.199 -1.095 3.960; H -0.127 -1.695 4.798; C -0.338 -1.188 2.598; H -1.120 -1.870 2.292"}}, {"species": "cyclo[CH(CH2CH3)CHCHCHCH]", "spin_in_ωB97M-V": "singlet", "in_PBE0-D3(BJ)": {"bond_lengths_Å": {"C–H": [1.08, 1.09, 1.1], "C–C": [1.34, 1.46, 1.5, 1.52, 1.53]}, "atoms_Å": "C 0.000 0.000 0.000; H 0.305 0.906 -0.527; H 0.599 -0.069 0.910; H 0.256 -0.854 -0.632; C -1.485 0.026 0.312; H -2.052 0.152 -0.615; H -1.725 0.886 0.943; C -1.984 -1.242 1.012; H -1.721 -2.103 0.378; C -3.460 -1.255 1.256; H -4.195 -1.109 0.476; C -3.701 -1.463 2.558; H -4.674 -1.523 3.028; C -2.428 -1.598 3.261; H -2.328 -1.775 4.324; C -1.423 -1.469 2.383; H -0.367 -1.528 2.602"}}, {"species": "SiH2", "spin_in_ωB97M-V": "singlet", "in_PBE0-D3(BJ)": {"bond_lengths_Å": {"Si–H": [1.52]}, "atoms_Å": "Si 0.000 0.000 0.000; H 1.512 0.040 -0.197; H -0.111 -1.256 -0.858"}}, {"species": "cyclo[C(CHCH3)CHCHCHCH]", "spin_in_ωB97M-V": "singlet", "in_PBE0-D3(BJ)": {"bond_lengths_Å": {"C–H": [1.08, 1.09], "C–C": [1.34, 1.35, 1.46, 1.48]}, "atoms_Å": "C 0.000 0.000 0.000; H 0.924 0.584 -0.052; H 0.003 -0.569 0.928; H -0.818 0.726 0.040; C -0.133 -0.866 -1.195; H -0.143 -0.359 -2.157; C -0.243 -2.204 -1.204; C -0.375 -3.030 -2.403; H -0.398 -2.643 -3.411; C -0.459 -4.318 -2.015; H -0.565 -5.178 -2.662; C -0.385 -4.376 -0.557; H -0.427 -5.286 0.025; C -0.256 -3.124 -0.069; H -0.177 -2.843 0.970"}}, {"species": "SiH4", "spin_in_ωB97M-V": "singlet", "in_PBE0-D3(BJ)": {"bond_lengths_Å": {"Si–H": [1.48]}, "atoms_Å": "Si 0.000 0.000 0.000; H 0.580 -1.203 -0.647; H -1.401 0.180 -0.455; H 0.023 -0.172 1.474; H 0.798 1.194 -0.371"}}], "relaxed_again_in_plane_waves": {"method": "From the same search, relaxed in rev-vdW-DF2 with the spin held, and with vibrations by finite differences. Its entropy is harmonic, at 1 bar, with softer modes raised to 50 cm⁻¹.", "species": [{"species": "cyclo[C(CH2CH3)(SiH3)CHCHCHCH]", "in_rev-vdW-DF2": {"spin": "singlet", "entropy_at_298_K_J_per_mol_K": 390, "wavenumbers_cm⁻¹_(imaginary_as_negative)": "89 112 156 168 196 233 312 330 433 567 580 615 628 707 722 766 814 828 847 889 897 906 911 935 947 999 1011 1055 1058 1071 1175 1179 1264 1301 1309 1361 1381 1432 1442 1448 1455 1542 2135 2141 2194 2926 2948 2958 3015 3017 3102 3108 3121 3130"}}]}, "run_times": ["search over shapes, conformers and spins, with the learned potential OrbMol-v2, 9 runs (3 to 20 atoms): 11 to 68 s each on 4 vCPUs (AMD EPYC, Intel Xeon).", "rev-vdW-DF2 relaxations and vibrations in plane waves, in the DFT code (20 atoms): 1,266 s on 8 vCPUs (AMD EPYC).", "single points in four functionals in plane waves, in the DFT code, 13 runs (3 to 20 atoms): 58 to 273 s each on 8 vCPUs (AMD EPYC).", "PBE0-D3(BJ) relaxations and vibrations, in the DFT code, 3 runs (16 to 20 atoms): 66 to 109 s each on 8 vCPUs (AMD EPYC).", "single points in four functionals, with PBE0's charges and bond orders, in the DFT code, 5 runs (16 to 20 atoms): 60 to 162 s each on 8 vCPUs (AMD EPYC).", "survey of the ways to fall apart, with the learned potential OrbMol-v2 (20 atoms): 57 s on 4 vCPUs (AMD EPYC).", "CCSD(T) in a triple-zeta basis, and MP2 in a quadruple-zeta one, in the DFT code, 7 runs (13 to 20 atoms): 42 to 427 s each on 16 vCPUs (AMD EPYC).", "PBE0-D3(BJ) relaxations and vibrations, in the DFT code, 6 runs (3 to 15 atoms): 9 to 106 s each on 4 vCPUs (AMD EPYC).", "single points in four functionals, with PBE0's charges and bond orders, in the DFT code, 6 runs (3 to 15 atoms): 8 to 148 s each on 4 vCPUs (AMD EPYC).", "CCSD(T) in a triple-zeta basis, and MP2 in a quadruple-zeta one, in the DFT code, 4 runs (3 to 7 atoms): 3 to 9 s each on 4 vCPUs (AMD EPYC).", "search for a saddle point, with the learned potential OrbMol-v2, 2 runs (20 atoms): 261 to 381 s each on 4 vCPUs (AMD EPYC).", "PBE0-D3(BJ) saddle search and vibrations, in the DFT code, 2 runs (20 atoms): 233 to 517 s each on 8 vCPUs (AMD EPYC)."]}